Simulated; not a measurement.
{"material": "amorphous Si₇₆H₂₄ at 2.329 g/cm³", "nominal_atomic_percent": {"H": 24.0, "Si": 76.0}, "how_its_cells_were_made": "Learned potentials (NEPs) cooled 6 melts of about 118 atoms (starting temperature 1800 to 2100 K) at 4.3 to 270 K/ps, at the stated density. Of several coolings of each, the amorphous one of lowest energy was annealed by the learned potential PET-MAD. The amorphous ones were 4 from NEP89 and 2 from the NEP fitted to PBEsol. VASP, in r²SCAN+rVV10 without spin, then relaxed each glass's atoms at 0 K. Springs hindered gas molecules from forming while it was hot. The density is an input. So fast a quench leaves far more dangling bonds than a real film has, and the composition may really crystallise or unmix.", "cell": "Number 5 of 6. One cell's values scatter about the glass's.", "atoms_in_the_cell": {"H": 30, "Si": 93}, "structure": {"method": "A learned potential's quench, last relaxed in r²SCAN+rVV10 by our DFT code.", "cubic_cell_side_angstrom": 12.35, "positions_angstrom": {"H": [[7.92, 7.98, 0.42], [12.04, 5.57, 2.01], [8.43, 4.54, 1.87], [4.68, 4.96, 5.57], [6.52, 11.48, 2.87], [7.41, 2.39, 0.05], [9.62, 5.91, 4.58], [8.76, 3.97, 12.14], [1.49, 9.5, 4.11], [3.54, 10.67, 4.94], [4.27, 8.66, 4.55], [4.86, 6.89, 3.01], [6.59, 3.57, 5.36], [7.38, 1.01, 4.13], [6.74, 6.74, 1.55], [4.23, 7.0, 6.69], [9.02, 11.85, 0.34], [9.5, 2.05, 11.44], [7.43, 0.55, 1.61], [5.71, 7.01, 5.29], [5.42, 0.8, 4.11], [5.4, 10.78, 5.4], [4.89, 9.77, 3.1], [6.47, 5.36, 3.81], [6.93, 8.91, 2.23], [8.56, 10.73, 2.08], [3.84, 12.08, 7.13], [2.32, 8.61, 5.65], [6.95, 3.24, 3.29], [8.23, 2.17, 2.45]], "Si": [[12.19, 0.21, 10.04], [2.74, 11.93, 4.95], [10.65, 7.53, 0.01], [2.12, 6.13, 1.11], [9.93, 7.59, 2.25], [0.19, 6.14, 12.09], [2.5, 8.34, 1.73], [0.43, 3.16, 3.74], [7.91, 8.11, 9.77], [4.54, 2.03, 1.35], [3.75, 3.35, 11.98], [1.58, 2.65, 0.12], [9.67, 8.4, 6.33], [10.6, 1.65, 8.98], [8.83, 4.65, 7.3], [10.4, 0.75, 3.37], [2.85, 8.26, 10.26], [3.88, 3.19, 3.29], [8.34, 9.74, 5.0], [7.85, 8.23, 3.16], [2.53, 11.45, 12.02], [3.62, 12.23, 1.59], [6.26, 5.5, 0.88], [9.35, 6.48, 10.58], [3.06, 5.8, 6.89], [10.53, 3.67, 3.77], [11.74, 8.84, 5.41], [6.94, 6.66, 4.56], [1.0, 9.81, 2.72], [5.6, 10.13, 0.01], [1.72, 1.54, 10.43], [7.83, 11.93, 9.91], [3.51, 4.57, 8.87], [1.77, 11.99, 2.91], [12.28, 10.99, 8.34], [3.72, 7.69, 3.58], [4.53, 2.06, 7.02], [9.53, 11.0, 3.18], [4.2, 6.4, 10.15], [2.07, 4.63, 3.0], [9.02, 10.82, 11.61], [4.12, 5.6, 12.33], [11.11, 5.84, 3.17], [3.14, 9.42, 8.28], [0.64, 3.27, 6.09], [0.87, 1.59, 2.11], [5.9, 4.13, 2.77], [7.54, 9.06, 11.83], [11.71, 8.98, 9.48], [6.11, 6.99, 8.88], [7.8, 4.9, 11.5], [12.04, 3.88, 11.85], [0.78, 7.24, 10.08], [5.54, 4.0, 6.33], [12.14, 5.4, 6.85], [5.01, 8.33, 7.32], [3.42, 9.34, 12.19], [6.6, 1.29, 0.63], [8.21, 1.75, 9.16], [11.14, 9.37, 3.18], [11.2, 1.89, 6.71], [9.44, 3.03, 5.74], [1.38, 8.9, 6.77], [5.88, 12.21, 11.29], [6.34, 9.94, 6.19], [8.84, 6.33, 5.79], [0.11, 11.51, 12.13], [6.72, 1.12, 7.34], [8.08, 1.18, 5.43], [10.34, 2.49, 0.24], [9.58, 9.06, 8.51], [11.57, 0.05, 5.28], [11.33, 0.64, 1.23], [5.37, 10.83, 2.19], [10.5, 5.38, 8.69], [3.75, 0.39, 10.33], [9.9, 11.34, 8.2], [1.53, 3.34, 9.03], [6.71, 4.88, 8.1], [6.83, 3.48, 9.93], [6.47, 11.26, 8.12], [0.03, 6.67, 4.91], [9.47, 11.72, 5.97], [9.16, 3.24, 2.05], [11.08, 9.72, 11.58], [2.31, 6.19, 4.68], [4.25, 1.39, 4.81], [1.27, 6.82, 7.87], [4.62, 2.71, 9.88], [11.66, 3.64, 9.58], [1.14, 12.15, 6.63], [2.11, 1.94, 7.27], [4.16, 11.46, 8.46]]}}, "density": {"method": "It's an input.", "g_per_cm3": 2.33}, "pressure": {"method": "The static pressure at that density, in r²SCAN+rVV10 by our DFT code.", "known_error": "It was within 1.5 GPa of VASP's in 19 films. It depends on the quench, and isn't a prediction of a deposited film's stress.", "gpa": 4.9}, "thermal_conductivity": {"method": "Calculated by the harmonic theory of Allen and Feldman, in r²SCAN+rVV10 without spin, by our plane-wave PAW DFT code. That relaxed the cell's atoms again at its volume, to 0.003 eV/Å, and found its force constants by perturbation theory, at 500 eV and the k-point (¼, ¼, ¼). They were interpolated to 4×4×4 wavevectors. The long-ranged forces of the Born charges are left out in this cell, where the filled and empty levels at that k-point, which may be a defect's, lie within 0.5 eV, and the levels there are smeared by 0.05 eV. A mode's diffusivity sums its couplings to the others by the heat flux, and we gave that sum's delta function a Gaussian's standard deviation of 1.1 meV, which is four spacings of the lower half of the modes. The modes have Bose–Einstein statistics, and the structure is frozen at every temperature. Anharmonicity, the long free paths of sound waves, any electrons' heat and a film's interfaces are left out.", "known_error": "It failed its check, and can read far too low. For 17 films of silicon nitride, silicon and carbon at room temperature, it gave a median 0.7 of the measured value, and 0.4 to 1.0 for eight in ten. It told them apart no better than one constant does. Hydrogenated silicon came out at a third of the measured value, and a bulk diamond-like carbon at under a tenth. Three carbon films read 0.8 to 1.5 at room temperature, and 0.4 to 0.9 at 100 K.", "cautions": ["Some of these results are doubtful; see the notes after them."], "at_300_k_w_per_m_k": 0.612, "along_x_y_and_z_at_300_k_w_per_m_k": [0.644, 0.582, 0.61], "by_temperature_w_per_m_k": {"100 K": 0.374, "150 K": 0.481, "200 K": 0.546, "250 K": 0.586, "300 K": 0.612, "400 K": 0.642, "500 K": 0.657, "600 K": 0.666}, "notes_on_the_results": {"cautions": ["In this cell, halving or doubling the Gaussian changes the value at 100 K by 13%."]}}, "run_times": ["r²SCAN+rVV10 relaxation, perturbation theory and Allen–Feldman sums in our DFT code (123 atoms): 1,617 s on 16 vCPUs (AMD EPYC)."]}